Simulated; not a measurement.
{"formula": "PuTiF6", "space_group": "P-1", "property": "electric field gradients and quadrupole couplings", "method": {"name": "r²SCAN+U (U = 1 eV on Pu and 1.4 eV on Ti)", "program": "dft", "known_error": "In our tests on 74 crystals, none a known magnet or with a U, 83 quadrupole couplings lay typically 10% from the measured ones, but small ones can be far off, and in four salts with nearly degenerate d orbitals Fe's Mössbauer splittings were mostly 1.6 to 3 times too large."}, "notes": ["The gradients are for atoms at rest. Vzz is the tensor's principal value of largest size. A coupling is the size of eQVzz/h, for the isotope's tabulated quadrupole moment Q (Stone, IAEA, INDC(NDS)-0833, 2021). A site's number counts its element's sites in the structure's order.", "Spin–orbit coupling is left out, which can move the gradients at and beside Pu. In our tests it moved some heavy elements' by next to nothing, and Bi's in Bi₂Se₃ by over half.", "The gradients are those of the magnetic state, whose order, uneven filling of the orbitals or slight distortion can give a site a gradient or an asymmetry that the structure's symmetry forbids. Where it makes a site's atoms differ, the largest is given. An NQR line leaves out the hyperfine field of that order, which would split it.", "The remaining notes are on the crystal's structure and ground state.", "In our tests on five chlorides and bromides, the gap in r²SCAN with a U was up to 1.5 eV too narrow. We have tested no fluoride, whose gap may be several eV too narrow.", "r²SCAN+U can choose the wrong magnetic order, or give one to a crystal that really has none."], "caution": "The crystal's structure or ground state is in some doubt; see the notes after the results.", "structure": {"cell": {"a": 5.299, "b": 5.364, "c": 6.03, "alpha": 91, "beta": 116, "gamma": 119.04}, "sites": [["Pu", "1a", 0, 0, 0], ["Ti", "1g", 0, 0.5, 0.5], ["F", "2i", 0.1259, 0.2756, 0.7226], ["F", "2i", 0.1453, 0.4073, 0.2725], ["F", "2i", 0.4588, 0.8639, 0.738]], "relaxed_in": "r²SCAN+U (U = 1 eV on Pu and 1.4 eV on Ti)", "starting_structure": "a calculated one from the Alexandria database"}, "values": {"sites": {"Pu": {"Vzz_1e21_V_per_m2": null}, "Ti": {"Vzz_1e21_V_per_m2": 7.2, "asymmetry": 0.35, "Vzz_axis": "at 17° to its shortest bond (to F)", "isotope": "49Ti", "quadrupole_coupling_size_MHz": 43.0, "highest_NQR_line_MHz": 9.09}, "F1": {"Vzz_1e21_V_per_m2": 5.05, "asymmetry": 0.2}, "F2": {"Vzz_1e21_V_per_m2": 5.73, "asymmetry": 0.28}, "F3": {"Vzz_1e21_V_per_m2": 5.75, "asymmetry": 0.27}}}, "ground_state": {"method": "r²SCAN+U", "program": "dft", "energy_above_hull_meV_per_atom": 94, "magnetic_order": "ferromagnetic", "kind_of_order_is_decided_in_this_method": false}, "notes_on_the_results": {"notes": ["In 10²¹ V/m², Vzz comes out as +18.3 (asymmetry 0.39) at Pu. That isn't given as a value, since the f shell may be partly filled, and this calculation can't be relied on for which of its orbitals are filled.", "The remaining notes are on the crystal's structure and ground state.", "The crystal's relaxation moved far from the starting structure.", "The crystal's relaxation began in space group Fm-3m with 8 atoms in the primitive cell, and didn't keep that symmetry.", "The ground state's moments on plutonium are the spins alone, without the orbital moments that spin–orbit coupling brings. The real moments on plutonium, and their order, may be quite different, or they may vanish.", "The magnetic order is undecided, since the lowest states are too close to rank with confidence.", "The electrons with a U may settle in several states, and this is the lowest that a search found in this cell. An order of f orbitals can distort a crystal far more here than it really does."]}, "run_times": {"this_property": ["r²SCAN+U single point with electric field gradients (8 atoms, 6×6×6 k-mesh, spin-polarised): 35 s on 16 vCPUs (Intel Xeon)."]}}